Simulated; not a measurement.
{"material": "amorphous Si₄₃Y₂₆Zr₂₄B₇ oxide", "nominal_atomic_percent": {"B": 2.47, "O": 64.73, "Si": 15.17, "Y": 9.17, "Zr": 8.47}, "how_its_cells_were_made": "The learned potential PET-MAD-S 1.6 cooled 6 melts of about 99 atoms (starting temperature 4200 to 4500 K) at 120 K/ps, with its pressure corrected to DFT's, to 45% of their starting temperature, and then to 300 K in a few ps. VASP, in r²SCAN+rVV10 without spin, then relaxed each glass's atoms and volume at 0 K. Springs kept the hot anions from pairing. So fast a quench leaves more disorder than a real glass has, and the composition may really crystallise or unmix.", "cells": 6, "density": {"method": "The volume that VASP's r²SCAN+rVV10 gave after the learned potential's quench.", "known_error": "It was 4% from the measured density (root mean square) in 45 oxide glasses and dense films.", "g_per_cm3": 3.93}, "thermal_conductivity": {"method": "Calculated by the harmonic theory of Allen and Feldman, in r²SCAN+rVV10 without spin, by our plane-wave PAW DFT code. That relaxed each cell's atoms again at its volume, to 0.003 eV/Å, and found its force constants by perturbation theory, at 500 eV and Γ. They were interpolated to 4×4×4 wavevectors, with the long-ranged forces of the Born charges. A mode's diffusivity sums its couplings to the others by the heat flux, and we gave that sum's delta function a Gaussian's standard deviation of 1.2 to 1.3 meV, which is four spacings of the lower half of the modes. The modes have Bose–Einstein statistics, and the structure is frozen at every temperature. Anharmonicity, the long free paths of sound waves, any electrons' heat and a film's interfaces are left out.", "known_error": "It usually reads low, and it failed its check on films. For about 55 bulk oxide glasses at room temperature, it gave a median 0.8 of the measured value, and 0.65 to 1.1 for eight in ten. About a quarter of those were measured as diffusivities, which we multiplied by our own heat capacities. For 19 oxide and nitride films the median was 0.8 too, but that range was 0.5 to 1.6, and it predicted the changes between one laboratory's films no better than assuming none. In–Zn and In–Ga–Zn oxides read 0.45 to 0.75, and no oxide of Hf or Zr could be checked. Other temperatures are nearly unchecked, and the cold values can be much lower still, as Si₃N₄'s was at 100 K.", "numerical_tests": "In tests on three to fourteen oxide cells each, other k-points, a higher cutoff or HSE06 moved the value at 300 K by under 2%. Twice the atoms moved Al₂O₃'s by 2%, and SiO₂'s by −1 ± 8%. VASP's force constants, with our own sum, agreed within 3% in two cells.", "at_300_k_w_per_m_k": 0.764, "its_standard_error_over_the_cells": 0.02, "by_cell_at_300_k_w_per_m_k": {"1": 0.696, "2": 0.746, "3": 0.812, "4": 0.797, "5": 0.789, "6": 0.745}, "thermal_diffusivity_at_300_k_mm2_per_s": 0.356, "by_temperature_w_per_m_k": {"100 K": 0.408, "150 K": 0.551, "200 K": 0.647, "250 K": 0.715, "300 K": 0.764, "400 K": 0.829, "500 K": 0.868, "600 K": 0.893}}, "minimum_thermal_conductivity": {"method": "Cahill and Pohl's formula, for comparison, with the speeds of sound from Voigt's averages of VASP's r²SCAN+rVV10 elastic constants. For those a learned potential proposed how the ions follow a strain.", "known_error": "For about 75 oxides and nitrides, the value at 300 K was a median 1.0 times the measured one, and 0.7 to 1.6 for eight in ten. Such cells' Young's moduli average about a fifth under the measured ones, so the speeds are probably a tenth low.", "longitudinal_and_transverse_speeds_km_per_s": [5.62, 3.03], "at_300_k_w_per_m_k": 1.0, "at_high_temperature_w_per_m_k": 1.2}, "thermodynamics": {"method": "Our harmonic sums over the same r²SCAN+rVV10 modes of our DFT code, at constant volume.", "known_error": "They weren't checked against measurements. They leave out anharmonicity, expansion, the glass transition and the configurational entropy.", "heat_capacity_j_per_g_k": {"100 K": 0.213, "150 K": 0.328, "200 K": 0.419, "250 K": 0.49, "300 K": 0.546, "400 K": 0.627, "500 K": 0.678, "600 K": 0.712}, "vibrational_entropy_at_300_k_j_per_k_and_mole_of_atoms": 16.9, "zero_point_energy_mev_per_atom": 86.3}, "vibrations": {"method": "Our sums over the same harmonic r²SCAN+rVV10 modes and Allen–Feldman diffusivities of our DFT code, with the cells pooled. A participation ratio is 1 where all atoms share a mode's energy equally.", "known_error": "They weren't checked against measurements. In four cells of various glasses, VASP's wavenumbers agreed within about 5 cm⁻¹ (root mean square). So small a cell describes the lowest band poorly, and overstates a localised mode's participation ratio.", "columns": ["per cent of the modes", "their mean diffusivity in mm²/s", "per cent of the conductivity at 300 K", "their mean participation ratio at Γ", "per cent of the infrared intensity at Γ, by the Born charges of every cell"], "by_wavenumber_per_cm": {"0 to 100": [6.6, 0.734, 20.0, 0.29, 0.8], "100 to 200": [15.9, 0.482, 30.7, 0.36, 3.5], "200 to 300": [15.8, 0.35, 20.6, 0.43, 9.2], "300 to 400": [13.2, 0.255, 11.2, 0.38, 10.8], "400 to 500": [11.4, 0.243, 8.0, 0.34, 11.0], "500 to 600": [9.5, 0.225, 5.2, 0.3, 9.0], "600 to 700": [4.9, 0.157, 1.5, 0.18, 5.1], "700 to 800": [4.1, 0.094, 0.6, 0.11, 5.2], "800 to 900": [4.6, 0.092, 0.5, 0.1, 9.9], "900 to 1000": [6.5, 0.15, 0.9, 0.14, 15.2], "1000 to 1100": [4.7, 0.207, 0.7, 0.12, 12.0], "1100 to 1200": [1.8, 0.162, 0.2, 0.06, 3.7], "1200 to 1300": [0.5, 0.046, 0.0, 0.02, 1.6], "1300 to 1400": [0.3, 0.061, 0.0, 0.03, 1.3], "1400 to 1500": [0.3, 0.082, 0.0, 0.02, 1.6]}}, "dielectric_response": {"method": "Perturbation theory in r²SCAN+rVV10 by our DFT code, on a shifted 2×2×2 mesh, with the ions' part from the harmonic modes at Γ. One soft mode can dominate that part in a cell, so these are medians over every cell.", "known_error": "These weren't themselves checked against measurements. In 356 oxide cells both constants were a median 2% above those of a method in VASP, whose static constant erred by about 25% against measured oxides. That one was 1.6 to 1.8 times too high for five of nine films with much La or Zr, and only 0.4 to 0.6 of the four highest measured constants, those of Nb₂O₅, SrTa₂O₆, LaLuO₃ and a bismuth borate.", "electronic_dielectric_constant": 3.26, "static_dielectric_constant": 12.0, "mean_born_charges_e": {"B": 2.34, "O": -2.03, "Si": 3.38, "Y": 3.77, "Zr": 4.73}}, "run_times": ["r²SCAN+rVV10 relaxation, perturbation theory with a field and Allen–Feldman sums in our DFT code, 6 runs (97 to 102 atoms): 406 to 527 s each on 16 vCPUs (AMD EPYC)."]}